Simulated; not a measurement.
{"formula": "Ag2In2Te3Se", "space_group": "C2", "property": "infrared spectrum", "method": {"name": "r²SCAN+rVV10, from the harmonic vibrations at Γ and the Born charges, with the response to a field in r²SCAN", "program": "dft", "known_error": "In our tests of r²SCAN on 200 measured infrared and Raman lines of 41 crystals, half of the frequencies were within 1.6% and nine in ten within 7%, soft ones worst, but no intensity was compared with a measurement."}, "notes": ["By symmetry, the optical modes are 10A + 11B, seen in both Raman and infrared spectra.", "The lines are at their harmonic, transverse frequencies. Stability away from Γ wasn't calculated. Only some are described one by one, mostly the strongest. Intensities are areas, averaged over directions and for a mole of the formula as it's written. A relative one has the largest as 100. Brackets give the direction of the field that is absorbed. Only the main shares of the kinetic energy are given. A line with no motion named may still stretch bonds.", "The remaining notes are on the crystal's structure and ground state.", "The ground state's two gaps alone don't show whether spin–orbit coupling has inverted the bands.", "r²SCAN+rVV10 puts Cu's and Ag's filled d levels too high, so such a compound's gap is typically 0.6 to 1.1 eV too narrow, and can close.", "With spin–orbit coupling a gap in r²SCAN+rVV10 is usually too narrow, unless the bands are inverted, so it needn't be nearer the real one than the gap without."], "caution": "Some of these results are doubtful; see the notes after them.", "values": {"infrared_active_lines": 21, "strongest_line_cm-1": null}, "structure": {"cell": {"a": 13.976, "b": 6.409, "c": 6.364, "beta": 116.45}, "sites": [["Ag", "4c", 0.1182, 0, 0.8542], ["In", "4c", 0.1224, 0.4797, 0.381], ["Te", "2a", 0, 0.739, 0], ["Te", "4c", 0.2503, 0.7358, 0.7579], ["Se", "2b", 0, 0.2464, 0.5]], "relaxed_in": "r²SCAN+rVV10", "starting_structure": "a calculated one from the Open Quantum Materials Database"}, "ground_state": {"method": "r²SCAN+rVV10", "program": "dft", "energy_above_hull_meV_per_atom": 6, "magnetic_order": "none"}, "notes_on_the_results": {"notes": ["The response to a field didn't converge with the k-points. The DFT code puts the error of ε∞ at 1.6. So the spectrum's numbers are only as calculated, and none but the number of lines counts as a value.", "Of the other modes, the infrared spectrum allows those at 25, 43, 50, 53, 53, 103, 106, 120, 125, 133 and 143 cm⁻¹.", "The Born charges, as means over directions and each element's atoms, are 1.19 for Ag, 2.81 for In, −1.87 for Te and −2.39 for Se.", "The highest longitudinal wave lies at 209 cm⁻¹.", "Spin–orbit coupling may invert the bands, and these values, which leave it out, could then be far off."]}, "run_times": {"this_property": ["r²SCAN+rVV10 finite-difference Γ-point phonons with their ground state (8 atoms, 147 k-points): 12 min on 16 vCPUs (Intel Xeon).", "r²SCAN DFPT permittivity and Born charges with their ground state (8 atoms, 147 k-points, 960-point k-mesh for the field's response in a reduced basis): 11 min on 16 vCPUs (Intel Xeon).", "r²SCAN DFPT permittivity and Born charges with their ground state (8 atoms, 600 k-points, 3,640-point k-mesh for the field's response in a reduced basis): 55 min on 32 vCPUs (AMD EPYC).", "Together these used 36 vCPU-hours."]}}